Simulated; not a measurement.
{"formula": "DyNiSn", "space_group": "Pnma", "property": "relaxed structure and formation energy", "method": {"name": "r²SCAN", "program": "our DFT code", "known_error": "On compounds of trivalent lanthanides with 4f in the core in our tests, it missed measured volumes by 1.5% and five formation enthalpies by 0.1 eV per atom on average. Its competing phases and elements may have used any of our builds. Put on one zero, their energies agreed within 0.13 meV per atom in nine of ten, but about one magnetic run in fifty ended in another state."}, "notes": ["A learned potential took the relaxation's first steps, and DFT finished it. No distortion of lower symmetry was looked for, except any that an order of spins or orbitals brings, so the crystal may be unstable against one.", "The values with spin–orbit coupling rest on a further run, with no atom moved. All the others leave it out. The coupling's change in the states at the Fermi level is from a coarse mesh of k-points, which in our tests left it up to 0.06 per eV per atom off.", "The hull is built from a list of measured and predicted phases of these elements, in the same method. Most of those were relaxed by a learned potential and then loosely by DFT, which in a few left the potential's cell as it was.", "The states at the Fermi level are averaged over about 0.1 eV.", "Dy is calculated as trivalent, with its 4f electrons held in the core, so their moment and levels are left out. Its PAW file is pslibrary's, regenerated with an added f projector that was set by agreement with VASP.", "Holding 4f in the core leaves false steps in formation energy from one lanthanide to the next. The energy above the hull mostly cancels these steps. r²SCAN puts grey tin, the reference for Sn, about 0.1 eV per atom too far below white tin, the metal (against the real difference in Mehl et al., arXiv:2010.07168). So a metal's formation energy can be about 0.1 eV too high for each Sn atom, as our fit to measured intermetallics also finds, with a wide scatter. That changes its energy above the hull only where elemental Sn is a competing phase. A frozen 4f shell overstates the lanthanides' contraction.", "Its values with spin–orbit coupling are our DFT code's without it, plus the changes that VASP finds in r²SCAN, since our DFT code can't add it with our PAW files that hold 4f electrons in the core."], "caution": "Some of these results are doubtful; see the notes after them.", "structure": {"cell": {"a": 7.116, "b": 4.446, "c": 7.613}, "sites": [["Dy", "4c", -0.0143, 0.25, 0.2027], ["Ni", "4c", 0.1994, 0.25, 0.5843], ["Sn", "4c", 0.31, 0.25, 0.9125]], "relaxed_in": "r²SCAN", "before_relaxation": {"source": "a measured one from the Crystallography Open Database", "space_group": "Pnma", "cell": {"a": 7.121, "b": 4.456, "c": 7.66}, "sites": [["Dy", "4c", 0, 0.25, 0.2], ["Ni", "4c", 0.199, 0.25, 0.59], ["Sn", "4c", 0.301, 0.25, 0.91]]}}, "values": {"formation_energy_eV_per_atom": -0.715, "energy_above_hull_meV_per_atom": 0, "band_gap_eV": 0.0, "states_at_fermi_level_per_eV_per_atom": 0.53, "unenhanced_sommerfeld_coefficient_mJ_per_K2_per_mol_of_atoms": 1.26, "density_g_per_cm3": 9.37, "volume_Å3_per_atom": 20.07, "magnetic_order_without_4f_moments": "none", "formation_energy_with_spin_orbit_eV_per_atom": -0.712, "band_gap_with_spin_orbit_eV": 0.0, "states_at_fermi_level_with_spin_orbit_per_eV_per_atom": 0.54, "dimensions_of_bonding": 3, "is_polar": false, "nearest_neighbours_Å": {"Ni–Sn": 2.58, "Dy–Ni": 2.99}, "neighbours": {"Dy": "6 Ni (1 at 2.99, 2 at 3.05 and 3 at 3.28 Å), 6 Sn (2 at 3.10, 3 at 3.18 and 1 at 3.19 Å) and 2 Dy at 3.63 Å", "Ni": "4 Sn (2 at 2.58, 1 at 2.62 and 1 at 2.77 Å) and 6 Dy (1 at 2.99, 2 at 3.05 and 3 at 3.28 Å)", "Sn": "4 Ni (2 at 2.58, 1 at 2.62 and 1 at 2.77 Å) and 6 Dy (2 at 3.10, 3 at 3.18 and 1 at 3.19 Å)"}, "shortest_distances_of_other_pairs_Å": {"Sn–Sn": 3.74, "Ni–Ni": 3.83}, "lowest_mixture_of_other_formulas": [{"formula": "Dy3Ni2Sn3", "space_group": "Cmcm", "share_of_atoms": 0.821, "formation_energy_eV_per_atom": -0.743, "structure_is_from": "Alexandria"}, {"formula": "DyNi5Sn", "space_group": "P6_3/mmc", "share_of_atoms": 0.179, "formation_energy_eV_per_atom": -0.348, "structure_is_by_analogy": true}], "energy_above_that_mixture_meV_per_atom": -43}, "measured": ["Measured at an unlisted temperature: a = 7.121 Å, b = 4.456 Å and c = 7.660 Å (Rossi et al., Journal of the Less-Common Metals 107, 99, 1985; COD 1525178). The relaxed volume is 0.9% smaller. In the measured cell, the relaxed fractional coordinates put every atom within 0.11 Å of its measured place.", "The measured magnetic order of its Dy atoms is antiferromagnetic, in an incommensurate, squared-up pattern, at 1.5 K, by neutron diffraction, on a single crystal (Kawano et al., Journal of Magnetism and Magnetic Materials, 1998). The calculation holds the 4f electrons of Dy in the core, and so leaves out their moments.", "The measured Néel temperature of its Dy atoms is 6.5 K, by neutron diffraction, on a single crystal (Kawano et al., Journal of Magnetism and Magnetic Materials, 1998). The calculation holds the 4f electrons of Dy in the core, and so leaves out their moments.", "A real order can be non-collinear, or repeat over a longer distance than any of the few arrangements that are calculated.", "Measured: volume 20.26 Å³/atom (diffraction)."], "notes_on_the_results": {"notes": ["The formation energy is relative to hcp Dy (taken without spin, though weak 5d moments would lower that metal by about 20 meV per atom in r²SCAN with 4f frozen), ferromagnetic fcc Ni and grey Sn.", "Learned potentials relaxed some other structures of this formula and put them higher, and DFT didn't calculate them, so one may still be lower. The nearest is in space group P-62m, and is estimated to lie about 25 meV per atom higher.", "The relaxed crystal is itself among the listed phases, one from the Materials Project, and the Materials Project or the COD lists a sample in its space group.", "No lower state came from starting with parallel or opposed spins."]}, "run_times": {"relaxation_and_ground_state": ["The learned potential PET-OMat, first guess at the structure, which DFT may not use (12 atoms): 14 s on 4 vCPUs (AMD EPYC).", "Our DFT code, r²SCAN single point (12 atoms, 54 k-points, spin-polarised): 9 s on 16 vCPUs (Intel Xeon).", "Our DFT code, r²SCAN single point, 11 runs: from 15 s (12 atoms, 144 k-points, spin-polarised, light settings) to 59 s (24 atoms, 80 k-points, spin-polarised, light settings) on 4 vCPUs, summing to 5.1 min.", "Our DFT code, r²SCAN relaxation (12 atoms, 160 k-points, 4 steps): 21 s on 4 vCPUs (Intel Xeon 6975P-C).", "Our DFT code, r²SCAN single point with band energies (12 atoms, 180 k-points, bands at 186 k-points): 19 s on 16 vCPUs (Intel Xeon)."]}}